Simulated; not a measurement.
{"material": "amorphous Hf₀.₉Si₀.₁O₁.₇₁N₀.₁₉ on GaN", "family": "amorphous insulators on GaN and silicon carbide", "design": {"channel": "GaN", "host": "Hf", "guest": "Si", "share": 0.1, "nitrogen": 0.1}, "what": "one cell of amorphous Hf₀.₉Si₀.₁O₁.₇₁N₀.₁₉", "formula": "Hf32N6O61Si3", "method": "Quenched from the melt with the learned potential PET-MAD, which also gave the vibrations, and relaxed with its cell in r²SCAN (our DFT code). The gap with vibrations is from one snapshot, so its difference from the gap at rest is noisy. A gap is at Γ. It passes over one filled level for every 20 anions, and up to as many empty ones that are spread over fewer than ten atoms. The optical permittivity is from r²SCAN in VASP.", "check_against_measurements": {"summary": "Barriers for holes were compared with 18 photoemission values from three groups, mostly of simple oxides on GaN. A change of insulator within one group's values was 0.63 eV off, against 1.03 eV for predicting no change, but among the metal oxides alone it was hardly better than predicting no change. Barriers for electrons failed the same check (1.6 eV off, no better than no change), and oxynitrides, the interface's own dipole and the other properties are unchecked.", "properties": {"barrier for holes": {"bar": "missed, with an error in a change of 0.63 eV, where 0.5 was allowed and predicting no change gives 1.03", "least_change_taken_as_resolved": "0.65 eV"}}, "failed": {"barrier for electrons": "an error in a change of 1.63 eV, against a bar of 0.50 and 1.60 for predicting no change"}}, "known_limit": "Against 12 measured cases on GaN and SiC, ten of this method's conduction edges were within about 0.8 eV, as often high as low. MgO's was about 3 eV too low, and that of an oxide of Al and Ti 1.5 eV too high. So a change in the barrier for electrons between insulators was no better than predicting none.", "caveats": ["By our own rule, a cell is partly crystallised if its cations' strongest Bragg peak is over half a perfect crystal's. Glassy ones have 0.15 to 0.4 of it, and some lie between.", "The hybrid's gaps of these glasses can miss those of real films by about 2 eV either way. Silica's is 9.9 eV against a measured 8.9 (Afanas'ev and Stesmans, 2000), and MgO's barriers on GaN are 2.3 eV for holes and 0.1 for electrons, against a measured 1.2 and 2.8 (Supardan and colleagues, 2019)."], "quench_ps": 13.8, "partly_crystallised": false, "density_g_cm3": 8.658, "optical_permittivity_zz": 4.229, "gap_ev": {"r2scan": 4.144, "hse06": 5.072, "dielectric_dependent_pbe0": 5.707, "dielectric_dependent_pbe0_with_vibrations": 5.437}, "cations": {"Hf": {"anions_around": 6.125, "median_bond_angstrom": 2.106}, "Si": {"anions_around": 4.333, "median_bond_angstrom": 1.658}}, "largest_force_left_ev_angstrom": 0.068, "structure_from_learned_potential": {"lattice_angstrom": [[11.056, 0.0, 0.0], [0.0, 11.056, 0.0], [0.0, 0.0, 11.056]], "sites_fractional": [["Hf", 0.5796, 0.2791, 0.2665], ["O", 0.088, 0.6544, 0.8149], ["Hf", 0.2967, 0.4121, 0.1569], ["O", 0.1272, 0.4205, 0.7274], ["Hf", 0.7805, 0.4064, 0.1119], ["O", 0.9963, 0.4609, 0.4879], ["O", 0.3956, 0.0226, 0.6421], ["Hf", 0.2474, 0.3257, 0.6505], ["O", 0.7641, 0.2756, 0.2513], ["O", 0.4069, 0.357, 0.2908], ["O", 0.376, 0.7436, 0.6243], ["Hf", 0.4019, 0.7036, 0.2074], ["O", 0.1582, 0.1887, 0.5951], ["O", 0.6322, 0.2826, 0.7717], ["O", 0.4383, 0.9174, 0.399], ["Hf", 0.0222, 0.5531, 0.6652], ["Hf", 0.329, 0.9974, 0.2568], ["Hf", 0.134, 0.5547, 0.4024], ["Hf", 0.2445, 0.6755, 0.9217], ["Hf", 0.4764, 0.9021, 0.992], ["O", 0.5232, 0.6475, 0.3383], ["O", 0.1176, 0.6678, 0.5425], ["O", 0.3559, 0.2519, 0.7822], ["O", 0.5077, 0.8617, 0.1842], ["Si", 0.8411, 0.8559, 0.255], ["O", 0.7456, 0.7431, 0.2535], ["O", 0.1106, 0.7812, 0.0262], ["O", 0.2964, 0.1169, 0.3995], ["O", 0.7307, 0.161, 0.9704], ["Hf", 0.3132, 0.1723, 0.9631], ["O", 0.8305, 0.4953, 0.2756], ["Si", 0.7565, 0.6918, 0.5819], ["Hf", 0.9896, 0.8592, 0.5565], ["Hf", 0.2715, 0.8795, 0.6621], ["O", 0.6739, 0.7163, 0.6983], ["O", 0.0721, 0.8797, 0.7205], ["O", 0.4584, 0.0681, 0.898], ["Hf", 0.0361, 0.5323, 0.1324], ["Hf", 0.7971, 0.0178, 0.0645], ["O", 0.3831, 0.3417, 0.0021], ["Hf", 0.0028, 0.8135, 0.8786], ["O", 0.1615, 0.9229, 0.5114], ["N", 0.7772, 0.2646, 0.5338], ["Hf", 0.8774, 0.3391, 0.3991], ["O", 0.6584, 0.043, 0.7316], ["O", 0.95, 0.0401, 0.5278], ["N", 0.606, 0.4168, 0.3969], ["O", 0.6428, 0.0211, 0.4802], ["Hf", 0.7811, 0.5662, 0.8825], ["Hf", 0.6154, 0.8878, 0.3411], ["O", 0.7881, 0.3756, 0.9247], ["O", 0.276, 0.8353, 0.8356], ["N", 0.0066, 0.22, 0.3577], ["O", 0.697, 0.7617, 0.4668], ["O", 0.1383, 0.0188, 0.2551], ["Hf", 0.643, 0.3815, 0.5809], ["O", 0.1935, 0.5353, 0.0443], ["O", 0.8225, 0.904, 0.6498], ["O", 0.862, 0.1999, 0.7733], ["Hf", 0.0874, 0.8279, 0.2087], ["Hf", 0.7169, 0.8781, 0.8065], ["O", 0.2727, 0.4354, 0.5043], ["N", 0.8929, 0.9663, 0.8954], ["O", 0.1618, 0.1213, 0.8848], ["O", 0.8656, 0.5092, 0.7377], ["O", 0.9174, 0.8687, 0.1282], ["O", 0.4963, 0.5149, 0.5982], ["O", 0.5349, 0.8124, 0.8373], ["Hf", 0.4921, 0.654, 0.7297], ["O", 0.9614, 0.3564, 0.1134], ["Hf", 0.1126, 0.0978, 0.4489], ["Hf", 0.78, 0.0815, 0.5885], ["O", 0.6704, 0.5486, 0.0491], ["Hf", 0.5021, 0.1454, 0.7428], ["N", 0.0606, 0.6559, 0.2647], ["Hf", 0.4608, 0.0835, 0.4747], ["O", 0.7369, 0.551, 0.5331], ["O", 0.9608, 0.1248, 0.0632], ["O", 0.901, 0.6986, 0.5929], ["Hf", 0.6981, 0.5921, 0.3553], ["O", 0.4281, 0.5441, 0.1165], ["O", 0.3488, 0.0241, 0.0795], ["Hf", 0.0589, 0.2219, 0.1861], ["O", 0.896, 0.5608, 0.0274], ["O", 0.6624, 0.9222, 0.9872], ["O", 0.5057, 0.116, 0.2915], ["N", 0.7474, 0.9776, 0.2457], ["O", 0.6074, 0.528, 0.8251], ["O", 0.8364, 0.7408, 0.8657], ["O", 0.3027, 0.5788, 0.313], ["Hf", 0.4289, 0.4927, 0.4226], ["O", 0.2674, 0.8226, 0.2467], ["O", 0.3846, 0.5754, 0.8567], ["Hf", 0.5176, 0.4714, 0.9785], ["O", 0.9489, 0.8541, 0.3571], ["O", 0.598, 0.3417, 0.0996], ["O", 0.2278, 0.2355, 0.1214], ["Si", 0.7504, 0.2515, 0.8571], ["O", 0.5054, 0.2394, 0.5708], ["O", 0.3736, 0.7545, 0.0327], ["Hf", 0.985, 0.1183, 0.8839], ["O", 0.1341, 0.4139, 0.2504]]}, "structure_after_r2scan": {"lattice_angstrom": [[11.214, -0.053, -0.159], [-0.053, 10.911, -0.098], [-0.159, -0.098, 10.749]], "sites_fractional": [["Hf", 0.5709, 0.2812, 0.2835], ["O", 0.0652, 0.6638, 0.8118], ["Hf", 0.2964, 0.4182, 0.1655], ["O", 0.1256, 0.4413, 0.7318], ["Hf", 0.7725, 0.3644, 0.1128], ["O", 0.9959, 0.4599, 0.4851], ["O", 0.4139, 0.0144, 0.6478], ["Hf", 0.2512, 0.3487, 0.6615], ["O", 0.7511, 0.2482, 0.2598], ["O", 0.4078, 0.3647, 0.3041], ["O", 0.4052, 0.6928, 0.55], ["Hf", 0.3976, 0.7075, 0.2051], ["O", 0.1616, 0.2119, 0.5945], ["O", 0.6499, 0.2929, 0.789], ["O", 0.423, 0.9149, 0.4223], ["Hf", 0.9999, 0.5518, 0.6593], ["Hf", 0.3234, 0.002, 0.2591], ["Hf", 0.1392, 0.5527, 0.4055], ["Hf", 0.235, 0.6713, 0.9047], ["Hf", 0.4728, 0.9112, 0.9981], ["O", 0.5298, 0.6506, 0.3257], ["O", 0.1083, 0.6744, 0.5487], ["O", 0.3629, 0.26, 0.7844], ["O", 0.4969, 0.8711, 0.1898], ["Si", 0.8465, 0.8421, 0.2574], ["O", 0.7804, 0.7128, 0.2299], ["O", 0.1207, 0.7869, 0.0253], ["O", 0.2917, 0.1216, 0.4076], ["O", 0.7451, 0.1854, 0.9937], ["Hf", 0.3106, 0.1757, 0.962], ["O", 0.8256, 0.4735, 0.2693], ["Si", 0.7503, 0.7434, 0.5782], ["Hf", 0.9999, 0.8535, 0.5818], ["Hf", 0.3246, 0.8531, 0.5864], ["O", 0.6351, 0.751, 0.6687], ["O", 0.0396, 0.8997, 0.7652], ["O", 0.4577, 0.0748, 0.9028], ["Hf", 0.032, 0.5263, 0.1279], ["Hf", 0.8042, 0.0215, 0.0673], ["O", 0.3772, 0.3457, 0.0066], ["Hf", 0.9634, 0.7825, 0.921], ["O", 0.1672, 0.9184, 0.5236], ["N", 0.7827, 0.2701, 0.5398], ["Hf", 0.8777, 0.3289, 0.3944], ["O", 0.6635, 0.0522, 0.7366], ["O", 0.962, 0.042, 0.563], ["N", 0.6125, 0.4258, 0.4061], ["O", 0.6387, 0.0394, 0.4836], ["Hf", 0.7775, 0.5529, 0.8848], ["Hf", 0.6128, 0.9163, 0.3426], ["O", 0.8317, 0.3751, 0.9231], ["O", 0.3088, 0.7693, 0.7539], ["N", 0.0016, 0.2049, 0.3535], ["O", 0.7073, 0.7869, 0.4364], ["O", 0.1377, 0.0216, 0.2551], ["Hf", 0.6717, 0.4153, 0.5977], ["O", 0.1887, 0.5348, 0.0403], ["O", 0.8043, 0.8901, 0.6311], ["O", 0.8677, 0.1767, 0.7752], ["Hf", 0.0902, 0.8267, 0.2126], ["Hf", 0.698, 0.8809, 0.8121], ["O", 0.2771, 0.452, 0.5116], ["N", 0.8629, 0.9464, 0.9036], ["O", 0.1595, 0.1356, 0.879], ["O", 0.8332, 0.489, 0.7133], ["O", 0.9233, 0.8618, 0.1251], ["O", 0.5028, 0.4929, 0.62], ["O", 0.5274, 0.808, 0.8517], ["Hf", 0.4772, 0.6562, 0.7303], ["O", 0.9579, 0.3471, 0.1211], ["Hf", 0.1103, 0.1, 0.4596], ["Hf", 0.7852, 0.0911, 0.5948], ["O", 0.6866, 0.517, 0.0464], ["Hf", 0.5128, 0.1599, 0.752], ["N", 0.0637, 0.6515, 0.2632], ["Hf", 0.4548, 0.0972, 0.486], ["O", 0.7228, 0.5894, 0.5299], ["O", 0.9764, 0.1059, 0.044], ["O", 0.894, 0.7019, 0.5975], ["Hf", 0.7022, 0.5955, 0.3441], ["O", 0.4333, 0.5495, 0.1132], ["O", 0.3364, 0.0234, 0.077], ["Hf", 0.0637, 0.2078, 0.1786], ["O", 0.9219, 0.6075, 0.0038], ["O", 0.6505, 0.9441, 0.9952], ["O", 0.4993, 0.1047, 0.296], ["N", 0.7548, 0.9641, 0.2463], ["O", 0.6031, 0.5487, 0.8303], ["O", 0.8008, 0.7271, 0.8417], ["O", 0.3038, 0.5821, 0.3099], ["Hf", 0.4396, 0.5156, 0.4399], ["O", 0.2662, 0.8246, 0.2564], ["O", 0.3757, 0.5588, 0.8564], ["Hf", 0.5112, 0.4676, 0.9776], ["O", 0.9561, 0.8555, 0.3637], ["O", 0.5835, 0.3331, 0.1115], ["O", 0.2316, 0.2365, 0.1285], ["Si", 0.7737, 0.2513, 0.8622], ["O", 0.5126, 0.2431, 0.58], ["O", 0.3587, 0.7613, 0.0228], ["Hf", 0.9978, 0.0647, 0.8496], ["O", 0.1362, 0.4134, 0.2561]]}, "run_times": ["r²SCAN and HSE06 on the channel's crystal in our DFT code (4 atoms): 11 s on 16 vCPUs (Intel Xeon).", "melt, quench and vibrations of the glass with PET-MAD, 6 runs (102 atoms): 1,376 to 2,090 s each on 4 vCPUs (AMD EPYC).", "r²SCAN relaxation of the glass in our DFT code, 6 runs (102 atoms): 232 to 1,057 s each on 16 vCPUs (Intel Xeon).", "levels of the glass in our DFT code, once with HSE06 and twice with dielectric-dependent PBE0, 6 runs (102 atoms): 679 to 947 s each on 16 vCPUs (Intel Xeon).", "melt and quench of the insulator on the channel with PET-MAD, 10 runs (284 atoms): 782 to 2,667 s each on 16 vCPUs (AMD EPYC, Intel Xeon).", "r²SCAN relaxation of the stack in our DFT code, 10 runs (374 atoms): 452 to 1,276 s each on 16 vCPUs (Intel Xeon)."]}